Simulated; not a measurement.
{"formula": "Y3O2(SeO3)2Cl", "space_group": "Pnma", "property": "lattice thermal conductivity", "of": {"temperature_K": 300}, "method": {"name": "the phonons' Boltzmann equation with three-phonon, four-phonon and isotope scattering, and wave-like tunnelling between branches, on forces from r²SCAN", "program": "The DFT code, phono3py 4.13 and FourPhonon 1.3, with our own scripts for the force constants", "known_error": "In our test of r²SCAN near 300 K on 44 crystals that are bonded in three dimensions, it lay typically 13% above single crystals' measured values and 50% above polycrystals', and one in ten was off by a factor of 2."}, "notes": ["The crystal is taken as perfectly ordered, and any mixing of its elements on one kind of site, as in a solid solution, would usually lower the conductivity, and greatly if their masses differ widely.", "The conductivity is a mean over directions, for the perfect lattice as it is at 0 K, whether or not that survives to this temperature.", "The force constants were fitted to the forces in 36 randomly displaced supercells, with Born charges found by perturbation theory with r²SCAN.", "The strongest bonds set the cubic forces' share, which says little of a loosely held atom.", "The carriers' medians are weighted by the heat that each mode carries, and that of the free path needn't be the product of the other two. These medians follow whichever modes still carry the heat, so more scattering can raise them.", "Branches are counted from the lowest at each wavevector.", "The phonons' mesh has 81 wavevectors, and a listed mode's share of the heat is that of all its equivalent wavevectors together. The modes nearest Γ also stand for the longer waves that the mesh misses, so their shares, and those of the lowest frequencies, depend on the mesh.", "Tunnelling between branches is in the conductivity, and is left out of the shares of the heat and of the medians.", "An element's sites are numbered in the order in which the structure lists them.", "Wavevectors q are in the reciprocal axes of the conventional cell.", "The remaining notes are on the crystal's structure and ground state.", "The gap in r²SCAN is typically 20 to 30% too narrow, by our tests."], "values": {"conductivity_W_per_m_K": 1.7, "conductivity_by_axis_W_per_m_K": {"a": 1.8, "b": 1.5, "c": 1.7}, "isotopically_pure_conductivity_W_per_m_K": 1.7, "conductivity_in_100_nm_grains_W_per_m_K": 1.5, "conductivity_by_axis_within_one_100_nm_grain_W_per_m_K": {"a": 1.6, "b": 1.3, "c": 1.5}, "frequency_below_which_heat_is_carried_in_100_nm_grains_cm-1": {"50%": 56, "90%": 239}, "percent_of_heat_by_the_lowest_three_branches_in_100_nm_grains": 40, "lattice_thermal_diffusivity_mm2_per_s": 0.82, "isochoric_heat_capacity_MJ_per_m3_K": 2.06, "heat_carriers": {"median_free_path_nm": 16, "median_speed_km_per_s": 2.3, "median_lifetime_ps": 7.0, "percent_of_heat_capacity_that_carries_half_the_heat": 0.8}, "frequency_below_which_heat_is_carried_cm-1": {"50%": 53, "90%": 196}, "percent_of_heat_by_frequency_cm-1": {"0 to 50": 44, "50 to 100": 35, "100 to 150": 7, "150 to 200": 4, "200 to 250": 2, "250 to 300": 1, "300 to 350": 0, "350 to 400": 1, "400 to 450": 1, "over 450": 4}, "percent_of_heat_by_branch": {"1": 18, "2": 18, "3": 10, "4": 9, "5": 8, "6": 3, "7 to 168": 34}, "modes_that_carry_the_most_heat": [{"branch": 4, "at": "q = (0, 0, 1/3)", "equivalent_wavevectors": 2, "frequency_cm-1": 53, "speed_km_per_s": 3.8, "lifetime_ps": 13, "percent_of_heat": 4.2}, {"branch": 2, "at": "q = (0, 1/3, 0)", "equivalent_wavevectors": 2, "frequency_cm-1": 25, "speed_km_per_s": 3.0, "lifetime_ps": 26, "percent_of_heat": 3.9}, {"branch": 1, "at": "q = (0, 1/3, 0)", "equivalent_wavevectors": 2, "frequency_cm-1": 24, "speed_km_per_s": 3.0, "lifetime_ps": 22, "percent_of_heat": 3.4}, {"branch": 1, "at": "q = (1/9, 0, 1/3)", "equivalent_wavevectors": 4, "frequency_cm-1": 33, "speed_km_per_s": 3.0, "lifetime_ps": 10, "percent_of_heat": 3.1}, {"branch": 1, "at": "q = (1/9, 1/3, 1/3)", "equivalent_wavevectors": 8, "frequency_cm-1": 29, "speed_km_per_s": 2.5, "lifetime_ps": 8.5, "percent_of_heat": 3.0}, {"branch": 2, "at": "q = (1/9, 0, 0)", "equivalent_wavevectors": 2, "frequency_cm-1": 21, "speed_km_per_s": 3.0, "lifetime_ps": 25, "percent_of_heat": 2.8}, {"branch": 8, "at": "q = (0, 1/3, 1/3)", "equivalent_wavevectors": 4, "frequency_cm-1": 66, "speed_km_per_s": 3.2, "lifetime_ps": 8.4, "percent_of_heat": 2.8}, {"branch": 2, "at": "q = (0, 0, 1/3)", "equivalent_wavevectors": 2, "frequency_cm-1": 33, "speed_km_per_s": 3.1, "lifetime_ps": 12, "percent_of_heat": 2.6}], "heat_capacity_weighted_anharmonic_linewidth_percent_of_frequency": 2.3, "cubic_forces_at_classical_thermal_displacements_percent_of_harmonic": 15, "four_phonon_percent_of_heat_carrying_phonons_scattering": 7, "tunnelling_percent_of_conductivity": 25}, "structure": {"cell": {"a": 5.497, "b": 14.66, "c": 11.015}, "sites": [["Y", "4c", 0.0572, 0.25, 0.1466], ["Y", "8d", 0.0693, 0.068, 0.3572], ["Se", "8d", 0.0876, 0.6074, 0.1238], ["Cl", "4c", 0.0744, 0.25, 0.4773], ["O", "8d", 0.0763, 0.1358, 0.9983], ["O", "8d", 0.081, 0.0213, 0.8112], ["O", "8d", 0.1803, 0.0454, 0.5578], ["O", "8d", 0.1908, 0.6531, 0.744]], "relaxed_in": "r²SCAN", "starting_structure": "a calculated one from the Materials Project"}, "ground_state": {"method": "r²SCAN", "program": "dft", "energy_above_hull_meV_per_atom": 0, "magnetic_order": "none"}, "notes_on_the_results": {"notes": ["The conductivity would be 6% higher without four-phonon scattering, and unchanged in the relaxation-time approximation.", "Our own correction for the longest sound waves, which phono3py's mesh samples poorly, gives 13% of the conductivity.", "The grains' walls are taken to scatter every phonon. The conductivity in grains includes 0.43 W/(m K) of tunnelling, which was calculated again with the walls' scattering added to the modes' widths. The values by axis within one grain include tunnelling.", "Tunnelling isn't calculated again for the mean values without four-phonon scattering and with one isotope of each element, but is held at 0.43 W/(m K).", "By the fitted force constants, the lowest optical mode at Γ is 44 cm⁻¹, moving the atoms mostly along a, with 60% of its kinetic energy on Y (47% on Y2 and 13% on Y1), 22% on Se and 17% on O; and the lowest mode of the waves that double the cell, at q = (0, 0, 1/2), is 28 cm⁻¹, moving the atoms mostly along a, with 51% of its kinetic energy on Y (36% on Y2 and 14% on Y1), 26% on Se and 19% on O. Under 40 cm⁻¹ the fit can be off by tens of cm⁻¹, and can hide a weak instability. A mode can be low because its atoms are heavy, so these shares needn't show which atom is held most loosely.", "A separate calculation of its harmonic spectrum, by frozen waves, found no imaginary mode at its own wavevectors."]}, "run_times": {"this_property": ["Drawing of randomly displaced supercells: 4 s on 4 vCPUs (Intel Xeon).", "r²SCAN single point, 40 runs: from 10 s (168 atoms, 1 k-point) to 2.2 min (168 atoms, 2×2×2 k-mesh) on 16 vCPUs, summing to 24 min.", "r²SCAN DFPT permittivity and Born charges with their ground state (56 atoms, 12 k-points, further k-points of its own for the field's response): 30 s on 16 vCPUs (AMD EPYC).", "phono3py and FourPhonon, phonon Boltzmann transport with three-phonon scattering and randomly sampled four-phonon processes, after a fit of force constants to given forces (56 atoms, 81 three-phonon q-points): 14 min on 16 vCPUs (AMD EPYC).", "Together these used 10 vCPU-hours."]}}